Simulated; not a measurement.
{"formula": "NiF2", "space_group": "P4_2/mnm", "property": "phonon spectrum", "method": {"name": "harmonic phonons by finite displacements in r²SCAN+U", "program": "The DFT code for the forces and phonopy 4.13 for the interpolation, with our own scripts for the force constants and sums", "known_error": "In our tests of r²SCAN on magnetic insulators, mostly with a U, the highest optical frequency at Γ, without any longitudinal shift, was typically 1% from the measured one and at worst 35% (17 crystals), and the entropy, which lacks the spins' part, up to 22% too low (4)."}, "notes": ["The force constants are from frozen waves at 7 distinct wavevectors, on a superlattice that is at least 11 Å across.", "The LO–TO splitting is from Born charges and ε∞ found by perturbation theory with PBEsol+U, on the crystal as relaxed in PBEsol+U, with a U of 6.2 eV on Ni, so the longitudinal modes and the highest frequency are less sure than the rest.", "The optical frequencies at Γ are without the shift of the longitudinal modes.", "The sums over the modes are given whether or not the crystal survives to each temperature, and leave out anharmonicity, thermal expansion and the spins' part.", "An instability between the calculated wavevectors could be missed, as could a weak one to a uniform strain.", "The Debye temperature is that of a Debye spectrum with the same mean frequency, and can lie far from the usual one, which rests on the sound waves.", "The dispersion's lines are in the reciprocal axes of the conventional cell, and run from Γ up to the wave that doubles the primitive cell. A point with * is interpolated, which is least sure for the lowest branches, and can make a real mode imaginary. At ζ = 0 the longitudinal modes have their shift for that direction.", "The remaining notes are on the crystal's structure and ground state.", "In our tests on five chlorides and bromides, the gap in r²SCAN with a U was up to 1.5 eV too narrow. We have tested no fluoride, whose gap may be several eV too narrow.", "r²SCAN+U can choose the wrong magnetic order, or give one to a crystal that really has none."], "values": {"has_imaginary_modes": false, "highest_frequency_cm-1": 550, "optical_frequencies_at_gamma_cm-1": [61, 159, 224, 224, 259, 291, 291, 308, 308, 372, 396, 413, 445, 445, 537], "highest_longitudinal_frequency_at_gamma_cm-1": 550, "frequencies_at_zone_boundary_cm-1": {"M": [93, 93, 116, 116, 172, 172, 198, 198, 310, 310, 330, 330, 383, 383, 446, 446, 507, 507], "X": [105, 105, 123, 123, 181, 181, 215, 215, 284, 284, 318, 318, 379, 379, 431, 431, 545, 545], "A": [110, 110, 188, 188, 203, 203, 228, 228, 282, 282, 372, 372, 378, 378, 409, 409, 501, 501], "R": [145, 145, 178, 178, 182, 182, 216, 216, 318, 318, 342, 342, 382, 382, 446, 446, 483, 483], "Z": [167, 167, 188, 188, 194, 194, 204, 204, 289, 289, 370, 370, 396, 396, 409, 409, 497, 497]}, "dispersion_cm-1": {"(ζ, 0, 0)": {"ζ = 0": [0, 0, 0, 61, 159, 224, 245, 259, 291, 298, 308, 308, 372, 396, 413, 445, 537, 550], "ζ = 1/8*": [27, 41, 50, 72, 155, 222, 244, 252, 291, 294, 309, 311, 374, 393, 416, 443, 538, 549], "ζ = 1/4*": [54, 79, 90, 103, 143, 217, 236, 239, 287, 291, 310, 316, 376, 388, 421, 440, 541, 548], "ζ = 3/8*": [80, 110, 114, 126, 145, 209, 215, 228, 282, 288, 314, 319, 378, 383, 427, 436, 543, 546], "ζ = 1/2": [105, 105, 123, 123, 181, 181, 215, 215, 284, 284, 318, 318, 379, 379, 431, 431, 545, 545]}, "(ζ, ζ, 0)": {"ζ = 0": [0, 0, 0, 61, 159, 224, 245, 259, 291, 298, 308, 308, 372, 396, 413, 445, 537, 550], "ζ = 1/8*": [28, 39, 81, 86, 151, 219, 238, 248, 286, 300, 309, 312, 375, 392, 418, 445, 536, 549], "ζ = 1/4*": [56, 76, 119, 135, 152, 199, 204, 230, 287, 310, 315, 316, 378, 386, 427, 445, 527, 541], "ζ = 3/8*": [81, 105, 121, 131, 153, 184, 190, 212, 310, 313, 313, 326, 381, 384, 439, 446, 514, 522], "ζ = 1/2": [93, 93, 116, 116, 172, 172, 198, 198, 310, 310, 330, 330, 383, 383, 446, 446, 507, 507]}, "(0, 0, ζ)": {"ζ = 0": [0, 0, 0, 61, 159, 224, 224, 259, 291, 291, 308, 308, 396, 413, 445, 445, 514, 537], "ζ = 1/8*": [43, 43, 84, 92, 182, 216, 216, 256, 282, 282, 320, 320, 398, 415, 440, 440, 511, 533], "ζ = 1/4*": [87, 87, 127, 175, 200, 200, 232, 247, 262, 262, 341, 341, 399, 418, 427, 427, 501, 521], "ζ = 3/8*": [134, 134, 169, 187, 187, 229, 229, 230, 244, 280, 361, 361, 393, 413, 415, 415, 493, 508], "ζ = 1/2": [167, 167, 188, 188, 194, 194, 204, 204, 289, 289, 370, 370, 396, 396, 409, 409, 497, 497]}}, "density_of_states": {"bin_width_cm-1": 40, "percent_of_modes": [0, 1, 6, 11, 12, 12, 6, 8, 7, 13, 7, 4, 7, 4]}, "mean_frequency_cm-1": 292, "mean_frequency_by_element_cm-1": {"Ni": 238, "F": 319}, "debye_temperature_of_the_mean_frequency_K": 561, "widest_gap_cm-1": 0, "zero_point_energy_meV_per_atom": 54.4, "vibrational_free_energy_meV_per_atom": {"50 K": 54, "100 K": 53, "200 K": 43, "298 K": 25, "600 K": -69, "1000 K": -251}, "vibrational_entropy_J_per_K_mol_atoms": {"50 K": 1.0, "100 K": 4.7, "200 K": 13.9, "298 K": 21.5, "600 K": 37.3, "1000 K": 49.6}, "isochoric_heat_capacity_J_per_K_mol_atoms": {"50 K": 2.7, "100 K": 8.9, "200 K": 17.3, "298 K": 20.8, "600 K": 23.8, "1000 K": 24.5}, "isochoric_specific_heat_at_298_K_J_per_g_K": 0.645, "mean_on_site_force_constant_N_per_m": {"Ni": 238, "F": 133}, "rms_displacement_along_one_axis_at_298_K_Å": {"Ni": 0.072, "F": 0.095}, "rms_displacement_along_one_axis_at_0_K_Å": {"Ni": 0.039, "F": 0.059}, "rms_displacement_by_axis_at_298_K_Å": {"Ni": {"c": 0.067, "perpendicular to c": 0.074}, "F": {"c": 0.083, "perpendicular to c": 0.101}}}, "measured": ["The measured heat capacity is 21.37 J/(K·mol of atoms), at 298.15 K (quoted by the CRC Handbook of Chemistry and Physics, 2000).", "The measured standard entropy is 24.53 J/(K·mol of atoms), at 298.15 K (quoted by the CRC Handbook of Chemistry and Physics, 2000).", "A measured heat capacity is at constant pressure, and so tends to lie above one at constant volume. It also includes any share of the spins and of the conduction electrons.", "A measured entropy includes any share of the spins and of the conduction electrons, and what expansion adds, which a value at a fixed volume leaves out.", "Measured: Debye temperature 461.9 K (rutile, 300 K, from elastic constants, from Hill average sound velocities at room temperature, ultrasonic pulse).", "Measured: Debye temperature 459 K (single crystal, from elastic constants).", "Measured: heat capacity 64.11 J/(mol K) (298.15 K, evaluated compilation).", "Measured: heat capacity 15.31 cal/(mol K) (298 K).", "Measured: standard entropy 73.59 J/(mol K) (298.15 K, evaluated compilation).", "Measured: standard entropy 17.59 cal/(mol K) (298 K).", "Measured: standard entropy 17.69 cal/(mol K) (298 K)."], "structure": {"cell": {"a": 4.663, "c": 3.073}, "sites": [["Ni", "2a", 0, 0, 0], ["F", "4f", 0.303, 0.303, 0]], "relaxed_in": "r²SCAN+U (U = 2.4 eV on Ni)", "starting_structure": "a calculated one from the Materials Project"}, "ground_state": {"method": "r²SCAN+U", "program": "dft", "energy_above_hull_meV_per_atom": 0, "magnetic_order": "antiferromagnetic"}, "notes_on_the_results": {"notes": ["The zone's boundary is listed only where a wave doubles the cell. The softest mode there has 74% of its kinetic energy on Ni and 26% on F, and moves the atoms mostly perpendicular to c. Ni moves furthest.", "The spectrum has no gap wider than 6 cm⁻¹.", "The forces are those of its calculated antiferromagnetic order at 0 K.", "The remaining notes are on the crystal's structure and ground state.", "The crystal's relaxation began in space group Pnnm with 6 atoms in the primitive cell, and ended within 0.03 Å of the higher symmetry of space group P4_2/mnm."]}, "run_times": {"this_property": ["r²SCAN+U single point, 17 runs (spin-polarised): from 14 s (6 atoms, 128 k-points) to 50 s (12 atoms, 4×4×4 k-mesh) on 4 vCPUs (AMD EPYC), summing to 8.3 min.", "r²SCAN+U single point, 6 runs (24 atoms, 32 k-points, spin-polarised): 18 to 22 s each on 16 vCPUs (AMD EPYC), summing to 2.0 min.", "PBEsol+U single point (6 atoms, 128 k-points, spin-polarised): 9 s on 4 vCPUs (AMD EPYC).", "PBEsol+U relaxation (6 atoms, 128 k-points, spin-polarised, 6 steps): 11 s on 4 vCPUs (AMD EPYC).", "PBEsol+U relaxation (6 atoms, 540 k-points, spin-polarised, 2 steps): 11 s on 16 vCPUs (AMD EPYC).", "PBEsol+U single point with band energies, 3 runs (6 atoms, 540 k-points, spin-polarised): from 12 s (bands at 29 k-points) to 24 s (bands at 253 k-points) on 4 vCPUs (AMD EPYC), summing to 52 s.", "PBEsol+U DFPT permittivity and Born charges with their ground state (6 atoms, 128 k-points, spin-polarised): 37 s on 16 vCPUs (AMD EPYC).", "phonopy, phonon spectrum and thermal properties from given force constants (6 atoms): 2 s on 4 vCPUs (AMD EPYC).", "phonopy, phonon density of states from given force constants (6 atoms): 2 s on 4 vCPUs (AMD EPYC).", "phonopy, phonon dispersion from given force constants (6 atoms): 2 s on 4 vCPUs (AMD EPYC).", "Together these used 83 vCPU-minutes."]}}